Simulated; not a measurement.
{"formula": "SrAlSn2", "space_group": "P2_1/m", "property": "electric field gradients and quadrupole couplings", "method": {"name": "r²SCAN", "program": "dft", "known_error": "In our tests on 74 crystals, 83 quadrupole couplings of various elements lay typically 10% from the measured ones, and within 25% four times in five, though small ones can be far off."}, "notes": ["The gradients are for atoms at rest. Vzz is the tensor's principal value of largest size. A coupling is the size of eQVzz/h, for the isotope's tabulated quadrupole moment Q (Stone, IAEA, INDC(NDS)-0833, 2021). A site's number counts its element's sites in the structure's order.", "Spin–orbit coupling is left out, which can move the gradients at and beside Sn. In our tests it moved some heavy elements' by next to nothing, and Bi's in Bi₂Se₃ by over half."], "caution": "Some of these results are doubtful; see the notes after them.", "structure": {"cell": {"a": 5.346, "b": 4.667, "c": 9.682, "beta": 105.75}, "sites": [["Sr", "2e", 0.0792, 0.25, 0.2122], ["Al", "2e", 0.3106, 0.25, 0.6431], ["Sn", "2e", 0.567, 0.25, 0.9257], ["Sn", "2e", 0.7498, 0.25, 0.5116]], "relaxed_in": "r²SCAN", "starting_structure": "a calculated one from the Alexandria database"}, "values": {"sites": {"Sr": {"Vzz_1e21_V_per_m2": 2.2, "asymmetry": 0.35, "isotope": "87Sr", "quadrupole_coupling_size_MHz": 16.2, "highest_NQR_line_MHz": 2.68}, "Al": {"Vzz_1e21_V_per_m2": 1.33, "asymmetry": 0.61, "Vzz_axis": "along a", "isotope": "27Al", "quadrupole_coupling_size_MHz": 4.7, "highest_NQR_line_MHz": 1.33}, "Sn1": {"Vzz_1e21_V_per_m2": -13.0, "asymmetry": 0.67}, "Sn2": {"Vzz_1e21_V_per_m2": 13.7, "asymmetry": 0.84}}}, "ground_state": {"method": "r²SCAN", "program": "dft", "energy_above_hull_meV_per_atom": 71, "magnetic_order": "none"}, "notes_on_the_results": {"notes": ["By Löwdin's projections, Al's p orbital along the axis of Vzz holds 0.70 electrons, and the two across it 0.73 each on average. These counts move charge from anions to cations, so they compare only between sites with like neighbours, and to about 0.03 electron. In our tests an imbalance of under 0.2 electron followed the gradient poorly.", "At Sr, Sn1 and Sn2, a coarser mesh of k-points may change the gradient by up to a quarter, or by 0.04 × 10²¹ V/m² where it is small.", "Where the asymmetry is near 1, Vzz's sign and axis say little.", "The remaining notes are on the crystal's structure and ground state.", "The crystal's relaxation moved far from the starting structure."]}, "run_times": {"this_property": ["r²SCAN single point with electric field gradients, 2 runs (8 atoms): 14 s (858 k-points) and 26 s (1,800 k-points) on 16 vCPUs (AMD EPYC).", "r²SCAN single point (8 atoms, 378 k-points): 9 s on 16 vCPUs (AMD EPYC).", "Together these used 13 vCPU-minutes."]}}